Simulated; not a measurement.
{"formula": "Ca4Ga2Al", "space_group": "R-3m", "property": "plasma frequency and Fermi velocity", "method": {"name": "r²SCAN", "program": "The DFT code and BoltzTraP2 26.3.1", "known_error": "In our tests on 28 metals, its plasma frequencies missed the measured ones by 13% in the median and were mostly too high, most of all in the magnets Fe and FeSn, at 1.7 and 2.6 times the measured."}, "notes": ["BoltzTraP2 interpolated the bands from 290 irreducible k-points. The sums over the Fermi surface are at 300 K, without spin–orbit coupling. The plasma frequency is Drude's, unscreened. All electrons are taken to have one mean free path λ, which isn't calculated. Correlations that make electrons heavier are left out."], "structure": {"cell": {"a": 5.156, "c": 25.335}, "sites": [["Ca", "6c", 0, 0, 0.1264], ["Ca", "6c", 0, 0, 0.3775], ["Ga", "6c", 0, 0, 0.2538], ["Al", "3a", 0, 0, 0]], "relaxed_in": "r²SCAN", "starting_structure": "a calculated one from the Alexandria database"}, "values": {"plasma_frequency_eV": 3.11, "rms_fermi_velocity_1e5_m_per_s": 5.41, "resistivity_times_mean_free_path_1e-16_ohm_m2": 27.9, "lowest_plasma_frequency_eV": 2.69, "highest_plasma_frequency_eV": 3.3, "resistivity_times_mean_free_path_along_best_axis_1e-16_ohm_m2": 24.9, "resistivity_times_mean_free_path_along_worst_axis_1e-16_ohm_m2": 36.8}, "ground_state": {"method": "r²SCAN", "program": "dft", "energy_above_hull_meV_per_atom": 88, "magnetic_order": "none"}, "notes_on_the_results": {"notes": ["The plasma frequency is 3.30 eV in the ab plane and 2.69 along c, with a root mean square of 3.11. On their own k-mesh, these sums have 0.35 states per eV and atom at the Fermi level.", "The resistivity times λ is 24.9 × 10⁻¹⁶ Ω m² in the ab plane and 36.8 along c, with a harmonic mean of 27.9."]}, "run_times": {"this_property": ["r²SCAN single point with band energies, 2 runs (7 atoms, 256 k-points): 20 s (bands at 50 k-points) and 28 s (bands at 132 k-points) on 4 vCPUs (Intel Xeon).", "r²SCAN single point with band energies, 3 runs (7 atoms, 256 k-points): from 6 s (bands at 320 k-points) to 10 s (bands at 290 k-points) on 16 vCPUs, summing to 25 s.", "BoltzTraP2, band interpolation and Boltzmann transport, 3 runs (7 atoms, 4 bands): from 3 s (132 irreducible k-points) to 4 s (290 irreducible k-points) on 4 vCPUs (AMD EPYC), summing to 11 s.", "Together these used 11 vCPU-minutes."]}}